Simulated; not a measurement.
{"title": "Selective deposition: a molecule's loss from a full layer of Hacac [acetylacetone (enol)] on bare Mo(110), by H₂ [hydrogen]", "notation": "A star marks what is bound to the surface. Where an atom or a bond is called the face's, it may be the layer's.", "scope": "Only a few sorts of loss were searched, and “the by-product” is whatever leaves the layer. The co-reactant has to react within the layer. Any that splits elsewhere on the metal and diffuses in is left out. No other isomer of what leaves was searched.", "series": [{"series": "Selective deposition: a molecule's loss from a layer of Hacac [acetylacetone (enol)] on each surface, by H₂ [hydrogen]", "what_changes": "the surface"}, {"series": "Selective deposition: a molecule's loss from a layer of each inhibitor on bare Mo(110), by H₂ [hydrogen]", "what_changes": "the inhibitor"}, {"series": "Selective deposition: a molecule's loss from a layer of Hacac [acetylacetone (enol)] on bare Mo(110), by each co-reactant", "what_changes": "the co-reactant"}], "method": {"slab": "The slab was cut from the bulk crystal, with 4 atomic layers. The lowest 2 are held at the bulk's places. Its pattern was then repeated in a wider cell. It carries a layer of C₅H₇O₂ from Hacac, held by C–Mo and O–Mo bonds (Hacac → C₅H₇O₂* + ½ H₂), with 5 in the cell, or 3.3 per nm². Learned potentials proposed that packing, and it's full by our own criterion. For each sort of loss up to three molecules were tried, from the half that the potential finds better held (or the nearest pairs, for a disulfide), and the easiest is given. A weaker one may go sooner, and the last ones later. For this record DFT relaxed all but the 44 held atoms of the slab's 158 (Mo₈₈C₂₅H₃₅O₁₀), in a periodic cell of 12.96 by 13.34 Å at 117° (1.54 nm²) that is 27.5 Å high.", "dft": "Plane-wave PAW DFT, with a cutoff of 540 eV (around which the plane waves fade out), a 2×2 mesh of k-points shifted from Γ by 0.5 and 0.5 of a step, Gaussian smearing of 0.2 eV and a dipole correction. Each gas is one molecule in a box, at the same cutoff. Structures were converged on r²SCAN+rVV10's own forces, to 0.03 eV/Å unless a doubt says otherwise, by our optimiser, in which a learned potential only chooses the next point. Each energy is then a single point with a search for lower electronic states, magnetic ones included. The values in optB88-vdW, rev-vdW-DF2 and RPBE are such single points on r²SCAN+rVV10's structures, and not those methods' own minima or saddles. RPBE has no dispersion term, so can put a state that dispersion binds, as it does a large adsorbed molecule, far too high.", "search_for_poses": "The bound state is the lowest unreacted one that the searches for reactions met, so only places near the reacting sites were tried.", "search_for_reactions": "The sorts of reaction were chosen by rule, from the molecule's groups and the face's sites. Each was searched with the potential PET-MAD (PET-MAD-S 1.6, learned from r²SCAN without spin), with D3(BJ) added, from many docked starts at a few sites of each kind, by climbing from half-made bonds and by driving them. DFT followed the likeliest paths of the likeliest sorts, going by their tops and by how firmly their products are held. A product is its own path's, and a lower one may lie at another site. A saddle has a negative curvature in DFT, and was followed down on both sides. No barrier was searched for between the gas, the bound state and a path's own start. A lower path, or another reaction altogether, may exist.", "warnings": "The optimiser's points go through the program's interface for dynamics, which can warn of a trajectory's energy whenever the search jumps to an unrelated structure. A real change of electronic state at a given structure shows against its single point, and is then listed as a doubt.", "states": "All of these are r²SCAN+rVV10's, unless a key names another method. An atom's number is its place in the cell, and a bonded neighbour is any atom within about 1.3 times the sum of the covalent radii, which at a saddle can be a mere contact. Energies count from the surface before the step, with any arriving gas far away. An imaginary wavenumber is from DFT's curvature along a direction that the optimiser's model gave, so its size is a lower limit. Where a molecule has no bound empty level, its LUMO is a state of its box. The dipole is the whole cell's, and is positive where its positive end is on top. Lists of vibrations hold the other atoms still, and so can give a smaller imaginary one. Positions are those of the molecule and the atoms that hold it, with the vacuum along +z."}, "known_errors": ["This method's transition states missed our check against measurements: r²SCAN+rVV10 put 18 of 19, mostly of small molecules on silicon and metals, lower against the gas than experiments do, and was off by 0.38 eV on average (76% of their mean size, or 3.7 decades in a rate at 250 °C), and rev-vdW-DF2 by 0.30 eV (59%). A second check judged r²SCAN+rVV10's mean errors by pass marks that we fixed beforehand. Its measurements are mostly of small molecules, and its desorptions mostly of weakly bound ones, near 200 K. The 55 free-energy barriers to desorption from metals were 22% off, mostly too high, which passes, but is no better than guessing one value for all (rev-vdW-DF2 was 30% off, mostly too low, and misses). Without Au and Ag r²SCAN+rVV10's error is 32%, which would miss. The 31 on bare oxides and graphite were 18% off, which passes (rev-vdW-DF2 was 29% off, and misses). The 20 prefactors of desorption were 1.5 decades off, mostly too high, which only just passes, but is no better than guessing one value for all. The 16 free-energy barriers to a first reaction on metals were 26% off, mostly too low, which misses (rev-vdW-DF2 was 26% off, mostly too low, and misses). The 14 free-energy barriers to a layer's decomposition on metals were 51% off, mostly too high, which misses, and is no better than guessing one value for all (rev-vdW-DF2 was 50% off, and misses). The worst was four times too high, in a perfect layer that left its fragments no free site, and 3 more layers gave no value. The 10 chances that a precursor reacts at a collision were 4.2 decades off, too high in 8, which misses, and is no better than guessing one value for all (rev-vdW-DF2 was 4.0 decades off, too high in 8, and misses). About half of those references are our estimates from the dose that saturates a face, whereas the calculation is for its best site. The 12 chances that H₂ or CH₄ reacts at a collision with a metal were 1.6 decades off, too high in 12, which passes (rev-vdW-DF2 was 1.0 decades off, too high in 10, and passes). The 43 full layers' densities were 27% off, which misses. On metals the outcome was right for 42 of 43 molecules that react on heating, and 18 of 27 that leave whole, which misses. Another 5 of its slowest cases hadn't ended. No rate was checked for a precursor of Mo, Ru or Hf, on a native oxide, or for any precursor on a layer.", "Outside the rates, energies are electronic ones, extrapolated to no smearing, with no zero-point, thermal or entropy terms and no spin–orbit coupling. They hold for this slab and coverage, and the slab's size wasn't varied for this case.", "The layer is one small, perfect patch, and its neighbours' rearranging adds noise to every energy. A molecule beside a gap, a step or an earlier loss may go much sooner. One that has made further bonds to the face or to its neighbours, which this layer leaves out, may go much later.", "These are calculated steps on ideal slabs, and no forecast of whether or where a film grows, even where the methods agree. A rule that we built on such steps called 22 of 50 published cases of selective deposition rightly (44%), where always saying “no selectivity” gets 25."], "doubts": ["Some of these results are doubtful; see the notes after them."], "binding": {"value": {"quantity": "adsorption energy, which is negative where it binds. With its sign turned it's the barrier to desorption, if none lies in the way of adsorption"}, "held_by": "no bond or hydrogen bond, going by distances", "shortest_distances_Å": {"its H to the face's H": 2.52}, "states": {"the surface alone": {"bonded_neighbours_Å": {"H113": "C106 1.10", "H115": "C108 1.10"}, "bader_charges_e": {"H113": 0.02, "H115": -0.01}, "work_function_eV": 3.08, "dipole_e_Å": 1.49}, "the free molecule": {"bonded_neighbours_Å": {"H159": "H160 0.74"}, "bader_charges_e": {"H159": 0.0}, "homo_lumo_gap_eV": {"r²SCAN+rVV10": 10.91}}, "the bound molecule": {"bonded_neighbours_Å": {"H113": "C106 1.10", "H115": "C108 1.09", "H159": "H160 0.74"}, "bader_charges_e": {"H113": 0.02, "H115": 0.01, "H159": 0.0, "sum over the atoms from the gas": 0.0}, "work_function_eV": 3.07, "dipole_e_Å": 1.49}}, "vibrations": {"method": "r²SCAN+rVV10, harmonic, with imaginary wavenumbers written as negative", "moving_atoms": "H2", "zero_point_energy_less_the_reactants_eV": 0.03, "wavenumbers_per_cm": [4394, 155, 126, 105, 99, 71]}, "positions_Å": "C106 9.35 2.41 14.56; C108 7.50 1.24 15.91; H113 8.95 3.36 14.95; H115 7.33 2.24 16.30; H159 9.24 3.57 17.45; H160 9.07 3.93 18.08"}, "reactions": [{"sort": "the group's replacement by the co-reactant", "equation": "C₅H₇O₂* + H₂ → Hacac + H*", "reacting_bonds": {"where_the_path's_search_began": "at a Mo atom bonded to ten Mo and one O, for the first molecule that was tried", "bonds_to_form": ["H160–O105"], "bonds_to_break": ["H159–H160"], "pairs_that_the_search_drew_together": ["H159–Mo85"], "bonds_free_to_break_or_stay": ["C104–Mo88", "O105–Mo79", "O105–Mo85", "O105–Mo88", "C106–Mo71", "C106–Mo88", "C107–Mo71", "O109–Mo68", "O109–Mo71", "O109–Mo72"]}, "outcome": "One saddle was found on the path.", "values": [{"quantity": "barrier, from the bound molecule to the highest saddle"}, {"quantity": "energy of the highest saddle, from the reactants apart", "eV": {"r²SCAN+rVV10": 0.63, "optB88-vdW": 0.78, "rev-vdW-DF2": 0.72, "RPBE": 1.06}, "agreement": "The slab's 3 methods with dispersion agree on the sign, and span 0.15 eV, or 24% of r²SCAN+rVV10's value. RPBE, without dispersion, has the same sign as r²SCAN+rVV10."}, {"quantity": "reaction energy with all the products on the surface, from the reactants apart", "eV": {"r²SCAN+rVV10": 0.28, "optB88-vdW": 0.49, "rev-vdW-DF2": 0.43, "RPBE": 0.7}, "agreement": "The slab's 3 methods with dispersion agree on the sign, and span 0.21 eV, or 75% of r²SCAN+rVV10's value. RPBE, without dispersion, has the same sign as r²SCAN+rVV10."}, {"quantity": "reaction energy with the by-product in the gas, from the reactants apart", "eV": {"r²SCAN+rVV10": 1.3, "optB88-vdW": 1.21, "rev-vdW-DF2": 1.06, "RPBE": -1.1}, "agreement": "The slab's 3 methods with dispersion agree on the sign, and span 0.24 eV, or 18% of r²SCAN+rVV10's value. RPBE, without dispersion, has the opposite sign to r²SCAN+rVV10."}, {"quantity": "desorption energy of the by-product, which includes the surface's relaxation afterwards, with no barrier searched for"}], "states": [{"state": "the path's start", "is": "a minimum", "energy_eV": 0.09, "lengths_Å": {"H160–O105": 2.29, "H159–H160": 0.82, "H159–Mo85": 1.93, "C104–Mo88": 2.16, "O105–Mo79": 2.15, "O105–Mo85": 2.79, "O105–Mo88": 2.15, "C106–Mo71": 2.37, "C106–Mo88": 2.5, "C107–Mo71": 2.12, "O109–Mo68": 2.22, "O109–Mo71": 2.31, "O109–Mo72": 2.18}, "other_bonds_since_the_reactants": "Mo85–H160 formed"}, {"state": "the saddle", "is": "a saddle", "energy_eV": 0.63, "lengths_Å": {"H160–O105": 1.17, "H159–H160": 1.08, "H159–Mo85": 1.84, "C104–Mo88": 2.13, "O105–Mo79": 2.34, "O105–Mo85": 3.01, "O105–Mo88": 2.28, "C106–Mo71": 2.38, "C106–Mo88": 2.47, "C107–Mo71": 2.13, "O109–Mo68": 2.22, "O109–Mo71": 2.33, "O109–Mo72": 2.16}, "angles_deg": {"H159–H160–O105": 176, "Mo79–O105–H160": 97, "Mo85–O105–H160": 40, "Mo88–O105–H160": 96}, "imaginary_wavenumber_per_cm": 807, "bonded_neighbours_Å": {"Mo68": "O133 2.16, O109 2.22, 10 Mo at 2.68 to 3.22", "Mo71": "C107 2.13, C106 2.38, O109 2.33, 10 Mo at 2.69 to 3.14", "Mo72": "O109 2.16, O147 2.31, 10 Mo at 2.65 to 3.17", "Mo79": "O123 2.16, O105 2.34, C118 2.49, 10 Mo at 2.53 to 3.29", "Mo85": "H159 1.84, 10 Mo at 2.55 to 3.10", "Mo88": "C104 2.13, C106 2.47, O105 2.28, 10 Mo at 2.69 to 3.17", "C104": "O105 1.42, C106 1.45, C103 1.50, Mo88 2.13", "O105": "H160 1.17, C104 1.42, Mo88 2.28, Mo79 2.34", "C106": "H113 1.10, C104 1.45, C107 1.46, Mo71 2.38, Mo88 2.47", "C107": "O109 1.42, C106 1.46, C108 1.49, Mo71 2.13", "O109": "C107 1.42, Mo72 2.16, Mo68 2.22, Mo71 2.33", "H159": "Mo85 1.84", "H160": "O105 1.17"}, "bader_charges_e": {"Mo68": 0.51, "Mo71": 0.4, "Mo72": 0.42, "Mo79": 0.55, "Mo85": 0.21, "Mo88": 0.39, "C104": 0.27, "O105": -1.12, "C106": -0.28, "C107": 0.29, "O109": -1.15, "H159": -0.41, "H160": 0.45}, "work_function_eV": 3.1, "dipole_e_Å": 1.48}, {"state": "the path's end", "is": "a minimum", "energy_eV": 0.28, "lengths_Å": {"H160–O105": 0.98, "H159–H160": 2.49, "H159–Mo85": 1.89, "C104–Mo88": 2.14, "O105–Mo79": 2.45, "O105–Mo85": 3.21, "O105–Mo88": 2.41, "C106–Mo71": 2.39, "C106–Mo88": 2.5, "C107–Mo71": 2.12, "O109–Mo68": 2.22, "O109–Mo71": 2.34, "O109–Mo72": 2.15}, "bonded_neighbours_Å": {"Mo68": "O133 2.16, O109 2.22, 10 Mo at 2.66 to 3.22", "Mo71": "C107 2.12, C106 2.39, O109 2.34, 10 Mo at 2.68 to 3.15", "Mo72": "O109 2.15, O147 2.31, 10 Mo at 2.65 to 3.19", "Mo79": "O123 2.15, O105 2.45, 10 Mo at 2.52 to 3.27, C118 2.56", "Mo85": "H159 1.89, 10 Mo at 2.57 to 3.07", "Mo88": "C104 2.14, C106 2.50, O105 2.41, 10 Mo at 2.67 to 3.19", "C104": "C106 1.46, C103 1.50, O105 1.46, Mo88 2.14", "O105": "H160 0.98, C104 1.46, Mo88 2.41, Mo79 2.45", "C106": "H113 1.10, C107 1.45, C104 1.46, Mo71 2.39, Mo88 2.50", "C107": "O109 1.42, C106 1.45, C108 1.49, Mo71 2.12", "O109": "C107 1.42, Mo72 2.15, Mo68 2.22, Mo71 2.34", "H159": "Mo85 1.89, Mo80 1.98, Mo74 2.09", "H160": "O105 0.98"}, "bader_charges_e": {"Mo68": 0.5, "Mo71": 0.39, "Mo72": 0.42, "Mo79": 0.49, "Mo85": 0.15, "Mo88": 0.36, "C104": 0.17, "O105": -1.11, "C106": -0.28, "C107": 0.29, "O109": -1.15, "H159": -0.47, "H160": 0.58}, "work_function_eV": 3.02, "dipole_e_Å": 1.54, "other_bonds_since_the_reactants": "Mo74–H159 and Mo80–H159 formed"}, {"state": "the surface after the step", "is": "a minimum", "lengths_Å": {"H159–Mo85": 1.9}, "bonded_neighbours_Å": {"Mo68": "O133 2.17, 10 Mo at 2.54 to 3.20", "Mo71": "10 Mo at 2.59 to 3.17", "Mo72": "O147 2.13, C146 2.28, 10 Mo at 2.66 to 3.20", "Mo79": "O123 2.15, C118 2.50, 10 Mo at 2.58 to 3.18", "Mo85": "H159 1.90, 10 Mo at 2.55 to 3.11", "Mo88": "10 Mo at 2.59 to 3.11", "H159": "Mo85 1.90, Mo80 1.96, Mo74 2.04"}, "bader_charges_e": {"Mo68": 0.28, "Mo71": -0.02, "Mo72": 0.3, "Mo79": 0.37, "Mo85": 0.18, "Mo88": -0.03, "H159": -0.46}, "work_function_eV": 3.53, "dipole_e_Å": 1.11, "other_bonds_since_the_reactants": "Mo72–C146, Mo73–O147, Mo74–H159 and Mo80–H159 formed"}, {"state": "the leaving gas", "is": "a molecule of C₅H₈O₂", "lengths_Å": {"H160–O105": 1.04}, "bonded_neighbours_Å": {"C104": "O105 1.31, C106 1.38, C103 1.49", "O105": "H160 1.04, C104 1.31", "C106": "H113 1.08, C104 1.38, C107 1.43", "C107": "O109 1.25, C106 1.43, C108 1.50", "O109": "C107 1.25", "H160": "O105 1.04"}, "bader_charges_e": {"C104": 0.68, "O105": -1.2, "C106": -0.05, "C107": 0.91, "O109": -1.2, "H160": 0.64}, "homo_lumo_gap_eV": {"r²SCAN+rVV10": 4.03}}], "vibrations_at_its_top": {"method": "r²SCAN+rVV10, harmonic, with imaginary wavenumbers written as negative", "moving_atoms": "C5H9O2", "zero_point_energy_less_the_reactants_eV": 0.1, "wavenumbers_per_cm": [3161, 3133, 3106, 3079, 2985, 2980, 2975, 1652, 1475, 1469, 1460, 1447, 1391, 1383, 1377, 1355, 1331, 1236, 1199, 1146, 1125, 1092, 1055, 1044, 998, 950, 917, 794, 781, 598, 570, 513, 489, 460, 423, 419, 340, 316, 311, 297, 265, 249, 232, 195, 167, 153, 132, -813]}, "positions_Å": {"the saddle": "Mo68 4.18 11.31 12.69; Mo71 1.92 13.49 12.63; Mo72 1.46 10.79 12.67; Mo79 5.15 16.68 12.78; Mo85 7.32 14.60 12.53; Mo88 4.57 14.06 12.67; C103 4.98 13.22 16.00; C104 4.47 13.96 14.80; O105 5.18 15.17 14.57; C106 3.05 14.19 14.61; C107 2.12 13.07 14.71; C108 1.21 12.93 15.88; O109 2.61 11.86 14.16; H110 4.81 13.83 16.89; H111 6.05 13.00 15.91; H112 4.45 12.28 16.11; H113 2.65 15.12 15.03; H114 0.26 12.49 15.59; H115 1.68 12.31 16.65; H116 1.01 13.91 16.30; H159 7.36 14.67 14.37; H160 6.32 14.90 14.51", "the surface after the step": "Mo68 4.23 11.23 12.72; Mo71 1.97 13.46 12.55; Mo72 1.58 10.83 12.68; Mo74 7.55 17.26 12.69; Mo79 5.04 16.66 12.67; Mo80 9.84 15.15 12.65; Mo85 7.22 14.55 12.52; Mo88 4.56 14.03 12.53; H159 8.25 15.64 13.69"}}], "rates": {"about": "Rates are by transition-state theory, from each named method's energies on r²SCAN+rVV10's structures, with a value for each temperature. The spread is the range of the methods' logarithms. rev-vdW-DF2 and optB88-vdW are close kin, so their agreement shows little. Gases are ideal, with their translation, rigid rotation, symmetry number and spin. Calculated vibrations are r²SCAN+rVV10's harmonic ones, of the whole molecule and of the surface's light atoms that it engages. A small imaginary one counts as real, and any under 50 cm⁻¹ is raised to that. Every site is taken to cover 0.2 nm², to match the calculated one, to ignore its neighbours and to trap each molecule that strikes it while it's empty. Desorption follows from that by detailed balance. “At once” marks a constant over kT/h, about 10¹³ s⁻¹, where this theory fails and no spread is given. A reaction's rate is how fast an unreacted site is converted for good, if that were its only reaction. A layer's group that leaves as a molecule counts as lost only once it's in the gas. The rate includes the wait for a molecule, so it can't exceed the collisions, and methods that all reach that limit may still differ on the barrier. Tunnelling, other conformers and a weakly bound molecule's free gliding are left out, so the spread isn't the whole error. These are single steps on an ideal face, and not rates of growth.", "celsius": [150, 250, 350, 450], "gas_pressure_Pa": 10, "log10_collisions_with_a_site_per_second": [5.3, 5.2, 5.2, 5.1], "the_whole_molecule": {"vibrations": "calculated", "entropy_of_adsorption_J_per_mol_K_at_250_C_and_1_bar": -54, "desorption": {"log10_prefactor_per_second_at_250_C": 11.8, "log10_rate_constant_per_second": {"r²SCAN+rVV10": [12.3, 12.2, 12.1, 12.1], "rev-vdW-DF2": [12.2, 12.1, 12.1, 12.0], "optB88-vdW": [11.9, 11.9, 11.9, 11.8], "spread": [0.4, 0.3, 0.2, 0.3]}}, "log10_share_of_sites_taken_if_it_did_not_react": {"r²SCAN+rVV10": [-7.0, -7.0, -7.0, -6.9], "rev-vdW-DF2": [-6.9, -6.9, -6.9, -6.9], "optB88-vdW": [-6.6, -6.7, -6.7, -6.7], "spread": [0.4, 0.3, 0.3, 0.2]}}, "reactions": [{"equation": "C₅H₇O₂* + H₂ → Hacac + H*", "vibrations": "calculated", "over_its_transition_state_from_the_bound_molecule": {"log10_prefactor_per_second_at_250_C": 9.2, "arrhenius_activation_energy_eV_at_250_C": {"r²SCAN+rVV10": 0.64, "rev-vdW-DF2": 0.74, "optB88-vdW": 0.82}, "log10_rate_constant_per_second": {"r²SCAN+rVV10": [1.6, 3.1, 4.1, 4.8], "rev-vdW-DF2": [0.5, 2.2, 3.3, 4.1], "optB88-vdW": [-0.6, 1.3, 2.6, 3.5], "spread": [2.2, 1.8, 1.5, 1.3]}}, "desorption_of_its_by_product": {"log10_prefactor_per_second_at_250_C": 20.3, "arrhenius_activation_energy_eV_at_250_C": {"r²SCAN+rVV10": 0.96}, "log10_rate_constant_per_second": {"r²SCAN+rVV10": [8.8, 11.1, 12.5, "at once"], "rev-vdW-DF2": ["at once", "at once", "at once", "at once"], "optB88-vdW": [12.4, "at once", "at once", "at once"]}}, "log10_chance_that_a_colliding_molecule_reacts_before_it_leaves": {"r²SCAN+rVV10": [-12.1, -9.3, -8.1, -7.3], "rev-vdW-DF2": [-11.7, -10.0, -8.8, -7.9], "optB88-vdW": [-12.5, -10.6, -9.3, -8.4], "spread": [0.8, 1.3, 1.2, 1.1]}, "log10_rate_per_site_per_second": {"r²SCAN+rVV10": [-6.8, -4.1, -2.9, -2.2], "rev-vdW-DF2": [-6.5, -4.8, -3.6, -2.8], "optB88-vdW": [-7.2, -5.4, -4.1, -3.2], "spread": [0.7, 1.3, 1.2, 1.0]}}]}, "notes_on_the_results": {"doubts": ["The layer is crowded, in that its weakest molecule gains 2.1 eV less than a lone one in r²SCAN+rVV10. Any one molecule's loss can relieve that, so a fast loss may only thin the layer."]}, "run_times": ["r²SCAN+rVV10 relaxation, with the learned potential PET-MAD choosing the steps, 7 runs (145 to 160 atoms): 1,038 to 3,517 s each on 16 vCPUs (AMD EPYC, Intel Xeon).", "r²SCAN+rVV10 single point, with a search for lower electronic states, 9 runs (145 to 160 atoms): 1,597 to 1,973 s each on 16 vCPUs (AMD EPYC, Intel Xeon).", "r²SCAN+rVV10 relaxation of a molecule in the DFT code, with the learned potential PET-MAD choosing the steps, 2 runs (2 to 15 atoms): 13 to 69 s each on 8 vCPUs (AMD EPYC).", "r²SCAN+rVV10 single point of a molecule in the DFT code, with a search for lower electronic states, 2 runs (2 to 15 atoms): 18 to 66 s each on 8 vCPUs (AMD EPYC).", "search for the step's paths with the learned potential PET-MAD and D3(BJ) (160 atoms): 4,975 s on 32 vCPUs (AMD EPYC).", "r²SCAN+rVV10 search for saddles and their ends in the DFT code, with the learned potential PET-MAD choosing the steps (160 atoms): 6,912 s on 16 vCPUs (AMD EPYC).", "anneals by molecular dynamics, and relaxations with a learned potential, and not DFT (145 atoms): 56 s on one shared H100.", "rev-vdW-DF2 single point of a molecule in the DFT code, with a search for lower electronic states, 2 runs (2 to 15 atoms): 10 to 47 s each on 8 vCPUs (AMD EPYC, Intel Xeon).", "optB88-vdW single point of a molecule in the DFT code, with a search for lower electronic states, 2 runs (2 to 15 atoms): 10 to 47 s each on 8 vCPUs (AMD EPYC, Intel Xeon).", "RPBE single point of a molecule in the DFT code, with a search for lower electronic states, 2 runs (2 to 15 atoms): 6 to 25 s each on 8 vCPUs (AMD EPYC, Intel Xeon).", "rev-vdW-DF2 single point, with a search for lower electronic states (158 atoms): 881 s on 16 vCPUs (AMD EPYC).", "optB88-vdW single point, with a search for lower electronic states (158 atoms): 962 s on 16 vCPUs (AMD EPYC).", "RPBE single point, with a search for lower electronic states (158 atoms): 832 s on 16 vCPUs (AMD EPYC).", "rev-vdW-DF2 single points on 4 structures in the DFT code, with a search for lower electronic states (160 atoms): 3,947 s on 16 vCPUs (AMD EPYC).", "optB88-vdW single points on 4 structures in the DFT code, with a search for lower electronic states (160 atoms): 3,638 s on 16 vCPUs (AMD EPYC).", "RPBE single points on 4 structures in the DFT code, with a search for lower electronic states (160 atoms): 3,293 s on 16 vCPUs (AMD EPYC).", "r²SCAN+rVV10 force constants by finite differences in the DFT code, 7 runs (145 to 160 atoms): 822 to 6,010 s each on 16 vCPUs (AMD EPYC, Intel Xeon).", "r²SCAN+rVV10 force constants by finite differences in the DFT code, 2 runs (2 to 15 atoms): 25 to 827 s each on 8 vCPUs (AMD EPYC)."]}